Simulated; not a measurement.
{"series": "the step Si–Si + H₂ → Si–H + H–Si, at the O vacancy of amorphous SiO₂ in a stack of SiO₂ on strained Si₀.₇₅Ge₀.₂₅(001), by its depth at interface 1, strained Si₀.₇₅Ge₀.₂₅(001) under SiO₂", "what_changes": "its depth, and with it the local bonds and strain, which differ from site to site", "about": "These values are gathered from the members' own records, and the series may have further members that aren't given here. A pair of members is compared in the methods that have both. The methods disagree on it if two put it in opposite orders, each by more than any stated margin, and it's otherwise too close to tell if one is within that margin. Signs are counted likewise. A percentage is null where the mean size is within the margin. Agreement between methods doesn't show that they're right.", "quantities": [{"quantity": "the barrier from the start, in eV", "methods_and_checks": ["Plane-wave PAW DFT, with waves that fade out about a cutoff of 510 eV and end at 561, the one k-point (¼, ¼, ¼) and 0.01 eV of Gaussian smearing. A learned potential proposed each route, and r²SCAN and HSE06 each relaxed its ends and its elastic band, unless a member's note says otherwise. The other hybrids are single points on HSE06's path, and the other functionals on r²SCAN's. Each member has its own lowest route, so the partner atoms can differ, as well as what the series changes. A route has a start and an end. Each is this route's own local minimum, with the reactants or the products side by side, and their lowest form can lie well under it. A site alone was relaxed once from the clean stack's structure, with no search for lower forms. Against 10 measured activation energies of H₂'s reaction with dangling bonds and of the H's loss, with zero-point terms, HSE06 was 0.35 eV off on average (16% of their size). That missed our marks, but beat predicting no change between like cases. The others' mean misses were: HISS 0.36 eV (17%), r²SCAN 0.39 eV (18%). At the Si and Ge of a channel, its barriers counted from H₂ in the gas were on average 0.33 eV too low (21%), and its energies to free an H atom 0.48 eV too high (18%). Some of the measured barriers count from H₂ dissolved in the oxide, which could move that first error by 0.1 eV (6%) either way. Those are all in Si, SiGe, SiC or SiO₂, and no other material's, passivant's or step's energy was checked. On SiO₂ on strained Si₀.₇₅Ge₀.₂₅(001): The disorder of so small a cell leaves a built-in field of about 0.5 V/nm in the film, in HSE06, which shifts its levels with depth. The alloy's order has two planes of pure Si and two of half Ge in turn, which a trend with depth will follow. The three planes beside interface 2 have no Ge."], "members": [{"member": "at a depth of -0.9 Å (O208, which was bonded to two O, one Ge and one Si)", "note": "In r²SCAN another route's start, with the reactants placed otherwise, lies 0.07 eV under this one's, so the barrier from there is that much higher.", "HSE06": 1.47, "HISS": 1.58, "r²SCAN": 1.42, "r²SCAN+rVV10": 1.42, "RPBE": 1.47}, {"member": "at a depth of 0.1 Å (O203, which was bonded to four O)", "HSE06": 2.14, "HISS": 2.3, "r²SCAN": 2.16, "r²SCAN+rVV10": 2.17, "RPBE": 2.18}, {"member": "at a depth of 2.0 Å (O200, which was bonded to four O)", "note": "In HSE06 and r²SCAN an atom over 5 Å away moves by over 0.4 Å between the ends, so the energies may include a change in the stack itself. In r²SCAN another route's start, with the reactants placed otherwise, lies 0.21 eV under this one's, so the barrier from there is that much higher.", "HSE06": 1.83, "HISS": 1.91, "r²SCAN": 1.8, "r²SCAN+rVV10": 1.81, "RPBE": 1.87}, {"member": "at a depth of 5.7 Å (O153, which was bonded to four O)", "HSE06": 1.7, "HISS": 1.8, "r²SCAN": 1.67, "r²SCAN+rVV10": 1.69, "RPBE": 1.75}], "agreement": {"margin": 0.05, "all methods": {"on_each_member's_sign": {"agree": 4, "disagree": 0}, "on_each_pair's_order": {"agree": 6, "disagree": 0}}, "HISS against HSE06": {"on_each_member's_sign": {"agree": 4, "disagree": 0}, "on_each_pair's_order": {"agree": 6, "disagree": 0}, "mean_difference": 0.112, "mean_absolute_difference_as_percent_of_the_mean_size": 6.3, "mean_absolute_difference_in_changes_between_members_as_percent_of_their_mean_size": 11.7}, "r²SCAN against HSE06": {"on_each_member's_sign": {"agree": 4, "disagree": 0}, "on_each_pair's_order": {"agree": 6, "disagree": 0}, "mean_difference": -0.0225, "mean_absolute_difference_as_percent_of_the_mean_size": 1.8, "mean_absolute_difference_in_changes_between_members_as_percent_of_their_mean_size": 9.8}, "r²SCAN+rVV10 against HSE06": {"on_each_member's_sign": {"agree": 4, "disagree": 0}, "on_each_pair's_order": {"agree": 6, "disagree": 0}, "mean_difference": -0.0125, "mean_absolute_difference_as_percent_of_the_mean_size": 1.5, "mean_absolute_difference_in_changes_between_members_as_percent_of_their_mean_size": 11.7}, "RPBE against HSE06": {"on_each_member's_sign": {"agree": 4, "disagree": 0}, "on_each_pair's_order": {"agree": 6, "disagree": 0}, "mean_difference": 0.0325, "mean_absolute_difference_as_percent_of_the_mean_size": 1.8, "mean_absolute_difference_in_changes_between_members_as_percent_of_their_mean_size": 7.0}}}, {"quantity": "the reverse barrier, in eV", "methods_and_checks": ["Plane-wave PAW DFT, with waves that fade out about a cutoff of 510 eV and end at 561, the one k-point (¼, ¼, ¼) and 0.01 eV of Gaussian smearing. A learned potential proposed each route, and r²SCAN and HSE06 each relaxed its ends and its elastic band, unless a member's note says otherwise. The other hybrids are single points on HSE06's path, and the other functionals on r²SCAN's. Each member has its own lowest route, so the partner atoms can differ, as well as what the series changes. A route has a start and an end. Each is this route's own local minimum, with the reactants or the products side by side, and their lowest form can lie well under it. A site alone was relaxed once from the clean stack's structure, with no search for lower forms. Against 10 measured activation energies of H₂'s reaction with dangling bonds and of the H's loss, with zero-point terms, HSE06 was 0.35 eV off on average (16% of their size). That missed our marks, but beat predicting no change between like cases. The others' mean misses were: HISS 0.36 eV (17%), r²SCAN 0.39 eV (18%). At the Si and Ge of a channel, its barriers counted from H₂ in the gas were on average 0.33 eV too low (21%), and its energies to free an H atom 0.48 eV too high (18%). Some of the measured barriers count from H₂ dissolved in the oxide, which could move that first error by 0.1 eV (6%) either way. Those are all in Si, SiGe, SiC or SiO₂, and no other material's, passivant's or step's energy was checked. On SiO₂ on strained Si₀.₇₅Ge₀.₂₅(001): The disorder of so small a cell leaves a built-in field of about 0.5 V/nm in the film, in HSE06, which shifts its levels with depth. The alloy's order has two planes of pure Si and two of half Ge in turn, which a trend with depth will follow. The three planes beside interface 2 have no Ge."], "members": [{"member": "at a depth of -0.9 Å (O208, which was bonded to two O, one Ge and one Si)", "note": "In r²SCAN another route's start, with the reactants placed otherwise, lies 0.07 eV under this one's, so the barrier from there is that much higher.", "HSE06": 2.07, "HISS": 2.33, "r²SCAN": 2.04, "r²SCAN+rVV10": 2.01, "RPBE": 1.76}, {"member": "at a depth of 0.1 Å (O203, which was bonded to four O)", "HSE06": 2.77, "HISS": 3.06, "r²SCAN": 2.69, "r²SCAN+rVV10": 2.67, "RPBE": 2.44}, {"member": "at a depth of 2.0 Å (O200, which was bonded to four O)", "note": "In HSE06 and r²SCAN an atom over 5 Å away moves by over 0.4 Å between the ends, so the energies may include a change in the stack itself. In r²SCAN another route's start, with the reactants placed otherwise, lies 0.21 eV under this one's, so the barrier from there is that much higher.", "HSE06": 2.48, "HISS": 2.78, "r²SCAN": 2.36, "r²SCAN+rVV10": 2.32, "RPBE": 2.14}, {"member": "at a depth of 5.7 Å (O153, which was bonded to four O)", "HSE06": 3.54, "HISS": 3.99, "r²SCAN": 3.39, "r²SCAN+rVV10": 3.35, "RPBE": 2.89}], "agreement": {"margin": 0.05, "all methods": {"on_each_member's_sign": {"agree": 4, "disagree": 0}, "on_each_pair's_order": {"agree": 6, "disagree": 0}}, "HISS against HSE06": {"on_each_member's_sign": {"agree": 4, "disagree": 0}, "on_each_pair's_order": {"agree": 6, "disagree": 0}, "mean_difference": 0.325, "mean_absolute_difference_as_percent_of_the_mean_size": 12.0, "mean_absolute_difference_in_changes_between_members_as_percent_of_their_mean_size": 12.3}, "r²SCAN against HSE06": {"on_each_member's_sign": {"agree": 4, "disagree": 0}, "on_each_pair's_order": {"agree": 6, "disagree": 0}, "mean_difference": -0.095, "mean_absolute_difference_as_percent_of_the_mean_size": 3.5, "mean_absolute_difference_in_changes_between_members_as_percent_of_their_mean_size": 8.5}, "r²SCAN+rVV10 against HSE06": {"on_each_member's_sign": {"agree": 4, "disagree": 0}, "on_each_pair's_order": {"agree": 6, "disagree": 0}, "mean_difference": -0.128, "mean_absolute_difference_as_percent_of_the_mean_size": 4.7, "mean_absolute_difference_in_changes_between_members_as_percent_of_their_mean_size": 9.6}, "RPBE against HSE06": {"on_each_member's_sign": {"agree": 4, "disagree": 0}, "on_each_pair's_order": {"agree": 6, "disagree": 0}, "mean_difference": -0.407, "mean_absolute_difference_as_percent_of_the_mean_size": 15.0, "mean_absolute_difference_in_changes_between_members_as_percent_of_their_mean_size": 21.9}}}, {"quantity": "the reaction energy, in eV", "methods_and_checks": ["Plane-wave PAW DFT, with waves that fade out about a cutoff of 510 eV and end at 561, the one k-point (¼, ¼, ¼) and 0.01 eV of Gaussian smearing. A learned potential proposed each route, and r²SCAN and HSE06 each relaxed its ends and its elastic band, unless a member's note says otherwise. The other hybrids are single points on HSE06's path, and the other functionals on r²SCAN's. Each member has its own lowest route, so the partner atoms can differ, as well as what the series changes. A route has a start and an end. Each is this route's own local minimum, with the reactants or the products side by side, and their lowest form can lie well under it. A site alone was relaxed once from the clean stack's structure, with no search for lower forms. Against 10 measured activation energies of H₂'s reaction with dangling bonds and of the H's loss, with zero-point terms, HSE06 was 0.35 eV off on average (16% of their size). That missed our marks, but beat predicting no change between like cases. The others' mean misses were: HISS 0.36 eV (17%), r²SCAN 0.39 eV (18%). At the Si and Ge of a channel, its barriers counted from H₂ in the gas were on average 0.33 eV too low (21%), and its energies to free an H atom 0.48 eV too high (18%). Some of the measured barriers count from H₂ dissolved in the oxide, which could move that first error by 0.1 eV (6%) either way. Those are all in Si, SiGe, SiC or SiO₂, and no other material's, passivant's or step's energy was checked. On SiO₂ on strained Si₀.₇₅Ge₀.₂₅(001): The disorder of so small a cell leaves a built-in field of about 0.5 V/nm in the film, in HSE06, which shifts its levels with depth. The alloy's order has two planes of pure Si and two of half Ge in turn, which a trend with depth will follow. The three planes beside interface 2 have no Ge."], "members": [{"member": "at a depth of -0.9 Å (O208, which was bonded to two O, one Ge and one Si)", "note": "In r²SCAN another route's start, with the reactants placed otherwise, lies 0.07 eV under this one's, so the barrier from there is that much higher.", "HSE06": -0.59, "HISS": -0.75, "r²SCAN": -0.62, "r²SCAN+rVV10": -0.6, "RPBE": -0.28}, {"member": "at a depth of 0.1 Å (O203, which was bonded to four O)", "HSE06": -0.63, "HISS": -0.76, "r²SCAN": -0.53, "r²SCAN+rVV10": -0.49, "RPBE": -0.26}, {"member": "at a depth of 2.0 Å (O200, which was bonded to four O)", "note": "In HSE06 and r²SCAN an atom over 5 Å away moves by over 0.4 Å between the ends, so the energies may include a change in the stack itself. In r²SCAN another route's start, with the reactants placed otherwise, lies 0.21 eV under this one's, so the barrier from there is that much higher.", "HSE06": -0.65, "HISS": -0.87, "r²SCAN": -0.57, "r²SCAN+rVV10": -0.51, "RPBE": -0.27}, {"member": "at a depth of 5.7 Å (O153, which was bonded to four O)", "HSE06": -1.84, "HISS": -2.19, "r²SCAN": -1.72, "r²SCAN+rVV10": -1.66, "RPBE": -1.14}], "agreement": {"margin": 0.05, "all methods": {"on_each_member's_sign": {"agree": 4, "disagree": 0}, "on_each_pair's_order": {"agree": 3, "disagree": 1, "too_close_to_tell": 2}}, "HISS against HSE06": {"on_each_member's_sign": {"agree": 4, "disagree": 0}, "on_each_pair's_order": {"agree": 4, "disagree": 0, "too_close_to_tell": 2}, "mean_difference": -0.215, "mean_absolute_difference_as_percent_of_the_mean_size": 23.2, "mean_absolute_difference_in_changes_between_members_as_percent_of_their_mean_size": 19.1}, "r²SCAN against HSE06": {"on_each_member's_sign": {"agree": 4, "disagree": 0}, "on_each_pair's_order": {"agree": 3, "disagree": 0, "too_close_to_tell": 3}, "mean_difference": 0.0675, "mean_absolute_difference_as_percent_of_the_mean_size": 8.9, "mean_absolute_difference_in_changes_between_members_as_percent_of_their_mean_size": 12.5}, "r²SCAN+rVV10 against HSE06": {"on_each_member's_sign": {"agree": 4, "disagree": 0}, "on_each_pair's_order": {"agree": 3, "disagree": 1, "too_close_to_tell": 2}, "mean_difference": 0.113, "mean_absolute_difference_as_percent_of_the_mean_size": 12.7, "mean_absolute_difference_in_changes_between_members_as_percent_of_their_mean_size": 15.1}, "RPBE against HSE06": {"on_each_member's_sign": {"agree": 4, "disagree": 0}, "on_each_pair's_order": {"agree": 3, "disagree": 0, "too_close_to_tell": 3}, "mean_difference": 0.44, "mean_absolute_difference_as_percent_of_the_mean_size": 47.4, "mean_absolute_difference_in_changes_between_members_as_percent_of_their_mean_size": 31.3}}}, {"quantity": "the top's height over the separated reactants, with the site neutral, any molecule in the gas and any carrier at the band edge of Si₀.₇₅Ge₀.₂₅, in eV", "methods_and_checks": ["Plane-wave PAW DFT, with waves that fade out about a cutoff of 510 eV and end at 561, the one k-point (¼, ¼, ¼) and 0.01 eV of Gaussian smearing. A learned potential proposed each route, and r²SCAN and HSE06 each relaxed its ends and its elastic band, unless a member's note says otherwise. The other hybrids are single points on HSE06's path, and the other functionals on r²SCAN's. Each member has its own lowest route, so the partner atoms can differ, as well as what the series changes. A route has a start and an end. Each is this route's own local minimum, with the reactants or the products side by side, and their lowest form can lie well under it. A site alone was relaxed once from the clean stack's structure, with no search for lower forms. Against 10 measured activation energies of H₂'s reaction with dangling bonds and of the H's loss, with zero-point terms, HSE06 was 0.35 eV off on average (16% of their size). That missed our marks, but beat predicting no change between like cases. The others' mean misses were: HISS 0.36 eV (17%), r²SCAN 0.39 eV (18%). At the Si and Ge of a channel, its barriers counted from H₂ in the gas were on average 0.33 eV too low (21%), and its energies to free an H atom 0.48 eV too high (18%). Some of the measured barriers count from H₂ dissolved in the oxide, which could move that first error by 0.1 eV (6%) either way. Those are all in Si, SiGe, SiC or SiO₂, and no other material's, passivant's or step's energy was checked. On SiO₂ on strained Si₀.₇₅Ge₀.₂₅(001): The disorder of so small a cell leaves a built-in field of about 0.5 V/nm in the film, in HSE06, which shifts its levels with depth. The alloy's order has two planes of pure Si and two of half Ge in turn, which a trend with depth will follow. The three planes beside interface 2 have no Ge."], "members": [{"member": "at a depth of -0.9 Å (O208, which was bonded to two O, one Ge and one Si)", "note": "In r²SCAN another route's start, with the reactants placed otherwise, lies 0.07 eV under this one's, so the barrier from there is that much higher.", "HSE06": 1.65, "HISS": 1.7, "r²SCAN": 1.6, "r²SCAN+rVV10": 1.51, "RPBE": 1.95}, {"member": "at a depth of 2.0 Å (O200, which was bonded to four O)", "note": "In HSE06 and r²SCAN an atom over 5 Å away moves by over 0.4 Å between the ends, so the energies may include a change in the stack itself. In r²SCAN another route's start, with the reactants placed otherwise, lies 0.21 eV under this one's, so the barrier from there is that much higher.", "HSE06": 2.12, "HISS": 2.15, "r²SCAN": 2.01, "r²SCAN+rVV10": 1.92, "RPBE": 2.45}, {"member": "at a depth of 5.7 Å (O153, which was bonded to four O)", "HSE06": 2.33, "HISS": 2.37, "r²SCAN": 2.22, "r²SCAN+rVV10": 2.14, "RPBE": 2.7}], "agreement": {"margin": 0.05, "all methods": {"on_each_member's_sign": {"agree": 3, "disagree": 0}, "on_each_pair's_order": {"agree": 3, "disagree": 0}}, "HISS against HSE06": {"on_each_member's_sign": {"agree": 3, "disagree": 0}, "on_each_pair's_order": {"agree": 3, "disagree": 0}, "mean_difference": 0.04, "mean_absolute_difference_as_percent_of_the_mean_size": 2.0, "mean_absolute_difference_in_changes_between_members_as_percent_of_their_mean_size": 2.9}, "r²SCAN against HSE06": {"on_each_member's_sign": {"agree": 3, "disagree": 0}, "on_each_pair's_order": {"agree": 3, "disagree": 0}, "mean_difference": -0.09, "mean_absolute_difference_as_percent_of_the_mean_size": 4.4, "mean_absolute_difference_in_changes_between_members_as_percent_of_their_mean_size": 8.8}, "r²SCAN+rVV10 against HSE06": {"on_each_member's_sign": {"agree": 3, "disagree": 0}, "on_each_pair's_order": {"agree": 3, "disagree": 0}, "mean_difference": -0.177, "mean_absolute_difference_as_percent_of_the_mean_size": 8.7, "mean_absolute_difference_in_changes_between_members_as_percent_of_their_mean_size": 8.8}, "RPBE against HSE06": {"on_each_member's_sign": {"agree": 3, "disagree": 0}, "on_each_pair's_order": {"agree": 3, "disagree": 0}, "mean_difference": 0.333, "mean_absolute_difference_as_percent_of_the_mean_size": 16.4, "mean_absolute_difference_in_changes_between_members_as_percent_of_their_mean_size": 10.3}}}]}